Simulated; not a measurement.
{"formula": "BaMg2Cl6", "space_group": "P-31m", "property": "relaxed structure and formation energy", "method": {"name": "r²SCAN+rVV10", "program": "dft"}, "notes": ["A learned potential took the relaxation's first steps, and DFT finished it. No distortion of lower symmetry was looked for, except any that an order of spins or orbitals brings, so the crystal may be unstable against one.", "The hull is built from a list of measured and predicted phases of these elements, in the same method. Most of those were relaxed by a learned potential and then loosely by DFT, which in a few left the potential's cell as it was.", "The formation energy is relative to bcc Ba, hcp Mg and Cl₂ molecules.", "Our list of phases has no other structure of this formula, so none was compared.", "The gap of a halide in r²SCAN+rVV10 is typically 25 to 35% too narrow, by our tests."], "values": {"formation_energy_eV_per_atom": -2.461, "energy_above_hull_meV_per_atom": 35, "cohesive_energy_eV_per_atom": 3.99, "band_gap_eV": 6.24, "gap_is_direct": false, "least_direct_gap_eV": 6.31, "density_g_per_cm3": 2.74, "volume_Å3_per_atom": 26.83, "magnetic_order": "none", "dimensions_of_bonding": 3, "is_polar": false, "nearest_neighbours_Å": {"Mg–Cl": 2.5, "Ba–Cl": 3.06}, "neighbours": {"Ba": "6 Cl at 3.06 Å [BaCl₆ octahedron, angles 87 to 93°]", "Mg": "6 Cl at 2.50 Å [MgCl₆ octahedron, angles 83 to 97°]", "Cl": "2 Mg at 2.50 Å (97° apart) and 1 Ba at 3.06 Å"}, "shortest_distances_of_other_pairs_Å": {"Mg–Mg": 3.76}, "lowest_mixture_of_other_formulas": [{"formula": "MgCl2", "space_group": "R-3m", "share_of_atoms": 0.667, "formation_energy_eV_per_atom": -2.229, "structure_is_from": "the Materials Project"}, {"formula": "BaCl2", "space_group": "Pnma", "share_of_atoms": 0.333, "formation_energy_eV_per_atom": -3.03, "structure_is_from": "the Materials Project"}], "energy_above_that_mixture_meV_per_atom": 35}, "structure": {"cell": {"a": 6.508, "c": 6.582}, "sites": [["Ba", "1a", 0, 0, 0], ["Mg", "2d", "1/3", "2/3", 0.5], ["Cl", "6k", 0.3734, 0, 0.2832]], "relaxed_in": "r²SCAN+rVV10", "before_relaxation": {"source": "a calculated one from the Alexandria database", "space_group": "P-31m", "cell": {"a": 6.608, "c": 6.682}, "sites": [["Ba", "1a", 0, 0, 0], ["Mg", "2d", "1/3", "2/3", 0.5], ["Cl", "6k", 0.3727, 0, 0.2856]]}}, "notes_on_the_results": {"notes": ["Through its 6 Cl, Ba shares corners with 12 Mg. Through its 6 Cl, Mg shares edges with 3 Mg, and corners with 6 Ba.", "The relaxed crystal is itself among the listed phases, one from Alexandria.", "No moments survive from a start with parallel spins.", "The band gap is indirect, from M to Γ. The least direct gap lies at Γ."], "on_the_method": {"known_error": "On compounds with a large volume per atom in our tests, it missed measured formation enthalpies by 0.06 eV per atom and volumes by 1.7% on average. Its competing phases and elements may have used any of our builds. Put on one zero, their energies agreed within 0.13 meV per atom in nine of ten, but about one magnetic run in fifty ended in another state."}}, "run_times": {"relaxation_and_ground_state": ["The learned potential PET-MAD, first guess at the structure, which DFT may not use (9 atoms): 15 s on 4 vCPUs (AMD EPYC).", "r²SCAN+rVV10 single point, 2 runs (9 atoms): 5 s (192 k-points) and 7 s (4×4×4 k-mesh, spin-polarised) on 4 vCPUs (Intel Xeon 6975P-C).", "r²SCAN+rVV10 relaxation (9 atoms, 4×4×4 k-mesh, 6 steps): 6 s on 4 vCPUs (AMD EPYC 9R45).", "r²SCAN+rVV10 single point with band energies, 2 runs (9 atoms, 4×4×4 k-mesh): 6 s (bands at 21 k-points) and 10 s (bands at 62 k-points) on 4 vCPUs (Intel Xeon 6975P-C).", "Together these used 3.3 vCPU-minutes."]}}